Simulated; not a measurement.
{"material": "amorphous Ga₀.₆Ti₀.₄O₁.₀₃N₀.₄₄ on GaN", "family": "amorphous insulators on GaN and silicon carbide", "design": {"channel": "GaN", "host": "Ga", "guest": "Ti", "share": 0.4, "nitrogen": 0.3}, "what": "one periodic stack of amorphous Ga₀.₆Ti₀.₄O₁.₀₃N₀.₄₄ and GaN(0001), with two interfaces", "formula": "Ga150Ti20H18N144O58", "method": "Quenched from the melt with the learned potential PET-MAD, and partly relaxed in r²SCAN with the channel's inner planes held. The barriers use this stack's line-up, HSE06 edges for the channel, and dielectric-dependent PBE0 edges for the vibrating glass. The channel is two mirrored halves, whose backs are capped with hydrogen and face each other across a gap.", "check_against_measurements": {"summary": "Barriers for holes were compared with 18 photoemission values from three groups, mostly of simple oxides on GaN. A change of insulator within one group's values was 0.63 eV off, against 1.03 eV for predicting no change, but among the metal oxides alone it was hardly better than predicting no change. Barriers for electrons failed the same check (1.6 eV off, no better than no change), and oxynitrides, the interface's own dipole and the other properties are unchecked.", "properties": {"barrier for holes": {"bar": "missed, with an error in a change of 0.63 eV, where 0.5 was allowed and predicting no change gives 1.03", "least_change_taken_as_resolved": "0.65 eV"}}, "failed": {"barrier for electrons": "an error in a change of 1.63 eV, against a bar of 0.50 and 1.60 for predicting no change"}}, "known_limit": "Against 12 measured cases on GaN and SiC, ten of this method's conduction edges were within about 0.8 eV, as often high as low. MgO's was about 3 eV too low, and that of an oxide of Al and Ti 1.5 eV too high. So a change in the barrier for electrons between insulators was no better than predicting none.", "caveats": ["By our own rule, a cell is partly crystallised if its cations' strongest Bragg peak is over half a perfect crystal's. Glassy ones have 0.15 to 0.4 of it, and some lie between.", "The hybrid's gaps of these glasses can miss those of real films by about 2 eV either way. Silica's is 9.9 eV against a measured 8.9 (Afanas'ev and Stesmans, 2000), and MgO's barriers on GaN are 2.3 eV for holes and 0.1 for electrons, against a measured 1.2 and 2.8 (Supardan and colleagues, 2019)."], "against_photoemission": "This very pair wasn't compared. In the check's Ga₂O₃ on GaN, the insulator's conduction edge over the channel's valence edge is 0.38 eV below one group's measured value, and the barrier for holes is within 0.1 eV of one group's measured value. Nitrogen moves the valence edge, and this design may miss by another amount.", "quench_ps": 14.1, "partly_crystallised": false, "strongest_bragg_peak_of_the_cations": 0.206, "barriers_ev": {"electrons": 1.209, "holes": -0.444}, "r2scan_gap_at_one_k_point_ev": 1.443, "largest_force_left_ev_angstrom": 0.088, "structure_from_learned_potential": {"lattice_angstrom": [[9.567, 5.524, 0.0], [-9.567, 5.524, 0.0], [0.0, 0.0, 46.205]], "sites_fractional": [["Ga", 0.0032, 0.5018, 0.6043], ["Ga", 0.1645, 0.8357, 0.6065], ["Ga", 0.9997, 0.0006, 0.6078], ["Ga", 0.1644, 0.334, 0.6068], ["Ga", 0.3361, 0.6731, 0.6101], ["Ga", 0.3348, 0.1706, 0.6063], ["Ga", 0.5, 0.5049, 0.6049], ["Ga", 0.6698, 0.8385, 0.6055], ["Ga", 0.4999, 0.0083, 0.6079], ["Ga", 0.6667, 0.3405, 0.6082], ["Ga", 0.8318, 0.6675, 0.609], ["Ga", 0.8345, 0.1718, 0.6066], ["N", 0.1703, 0.6712, 0.5936], ["N", 0.3321, 0.0025, 0.5932], ["N", 0.167, 0.1672, 0.5933], ["N", 0.3311, 0.505, 0.5942], ["N", 0.5004, 0.84, 0.5944], ["N", 0.5003, 0.3367, 0.5928], ["N", 0.6697, 0.6708, 0.5926], ["N", 0.8384, 0.0074, 0.593], ["N", 0.6657, 0.1724, 0.5941], ["N", 0.8342, 0.5027, 0.5935], ["N", 0.9967, 0.833, 0.5937], ["N", 0.0003, 0.3351, 0.5918], ["Ga", 0.1681, 0.6676, 0.5511], ["Ga", 0.3333, 0.0003, 0.551], ["Ga", 0.1664, 0.1664, 0.5511], ["Ga", 0.3325, 0.5011, 0.5514], ["Ga", 0.4994, 0.834, 0.5516], ["Ga", 0.5003, 0.3334, 0.5507], ["Ga", 0.668, 0.6674, 0.5507], ["Ga", 0.8348, 0.0014, 0.5509], ["Ga", 0.6664, 0.1674, 0.5514], ["Ga", 0.8329, 0.5004, 0.5511], ["Ga", 0.9991, 0.833, 0.5513], ["Ga", 1.0, 0.3331, 0.5503], ["N", 0.0, 0.5, 0.5372], ["N", 0.1667, 0.8333, 0.5372], ["N", 0.0, 0.0, 0.5372], ["N", 0.1667, 0.3333, 0.5372], ["N", 0.3333, 0.6667, 0.5372], ["N", 0.3333, 0.1667, 0.5372], ["N", 0.5, 0.5, 0.5372], ["N", 0.6667, 0.8333, 0.5372], ["N", 0.5, 0.0, 0.5372], ["N", 0.6667, 0.3333, 0.5372], ["N", 0.8333, 0.6667, 0.5372], ["N", 0.8333, 0.1667, 0.5372], ["Ga", 0.0, 0.5, 0.4948], ["Ga", 0.1667, 0.8333, 0.4948], ["Ga", 0.0, 0.0, 0.4948], ["Ga", 0.1667, 0.3333, 0.4948], ["Ga", 0.3333, 0.6667, 0.4948], ["Ga", 0.3333, 0.1667, 0.4948], ["Ga", 0.5, 0.5, 0.4948], ["Ga", 0.6667, 0.8333, 0.4948], ["Ga", 0.5, 0.0, 0.4948], ["Ga", 0.6667, 0.3333, 0.4948], ["Ga", 0.8333, 0.6667, 0.4948], ["Ga", 0.8333, 0.1667, 0.4948], ["N", 0.1667, 0.6667, 0.481], ["N", 0.3333, 1.0, 0.481], ["N", 0.1667, 0.1667, 0.481], ["N", 0.3333, 0.5, 0.481], ["N", 0.5, 0.8333, 0.481], ["N", 0.5, 0.3333, 0.481], ["N", 0.6667, 0.6667, 0.481], ["N", 0.8333, 1.0, 0.481], ["N", 0.6667, 0.1667, 0.481], ["N", 0.8333, 0.5, 0.481], ["N", 0.0, 0.8333, 0.481], ["N", 1.0, 0.3333, 0.481], ["Ga", 0.1667, 0.6667, 0.4386], ["Ga", 0.3333, 1.0, 0.4386], ["Ga", 0.1667, 0.1667, 0.4386], ["Ga", 0.3333, 0.5, 0.4386], ["Ga", 0.5, 0.8333, 0.4386], ["Ga", 0.5, 0.3333, 0.4386], ["Ga", 0.6667, 0.6667, 0.4386], ["Ga", 0.8333, 1.0, 0.4386], ["Ga", 0.6667, 0.1667, 0.4386], ["Ga", 0.8333, 0.5, 0.4386], ["Ga", 0.0, 0.8333, 0.4386], ["Ga", 1.0, 0.3333, 0.4386], ["N", 0.0, 0.5, 0.4248], ["N", 0.1667, 0.8333, 0.4248], ["N", 0.0, 0.0, 0.4248], ["N", 0.1667, 0.3333, 0.4248], ["N", 0.3333, 0.6667, 0.4248], ["N", 0.3333, 0.1667, 0.4248], ["N", 0.5, 0.5, 0.4248], ["N", 0.6667, 0.8333, 0.4248], ["N", 0.5, 0.0, 0.4248], ["N", 0.6667, 0.3333, 0.4248], ["N", 0.8333, 0.6667, 0.4248], ["N", 0.8333, 0.1667, 0.4248], ["Ga", 0.0, 0.5, 0.3824], ["Ga", 0.1667, 0.8333, 0.3824], ["Ga", 0.0, 0.0, 0.3824], ["Ga", 0.1667, 0.3333, 0.3824], ["Ga", 0.3333, 0.6667, 0.3824], ["Ga", 0.3333, 0.1667, 0.3824], ["Ga", 0.5, 0.5, 0.3824], ["Ga", 0.6667, 0.8333, 0.3824], ["Ga", 0.5, 0.0, 0.3824], ["Ga", 0.6667, 0.3333, 0.3824], ["Ga", 0.8333, 0.6667, 0.3824], ["Ga", 0.8333, 0.1667, 0.3824], ["N", 0.1667, 0.6667, 0.3685], ["N", 0.3333, 1.0, 0.3685], ["N", 0.1667, 0.1667, 0.3685], ["N", 0.3333, 0.5, 0.3685], ["N", 0.5, 0.8333, 0.3685], ["N", 0.5, 0.3333, 0.3685], ["N", 0.6667, 0.6667, 0.3685], ["N", 0.8333, 1.0, 0.3685], ["N", 0.6667, 0.1667, 0.3685], ["N", 0.8333, 0.5, 0.3685], ["N", 0.0, 0.8333, 0.3685], ["N", 1.0, 0.3333, 0.3685], ["H", 0.3333, 1.0, 0.3465], ["H", 0.1667, 0.1667, 0.3465], ["H", 0.3333, 0.5, 0.3465], ["H", 0.5, 0.8333, 0.3465], ["H", 0.6667, 0.6667, 0.3465], ["H", 0.6667, 0.1667, 0.3465], ["H", 0.8333, 0.5, 0.3465], ["H", 0.0, 0.8333, 0.3465], ["H", 1.0, 0.3333, 0.3465], ["Ga", 0.0032, 0.4975, 0.0003], ["Ga", 0.1694, 0.8303, 0.0006], ["Ga", 0.9998, 0.9963, 0.0003], ["Ga", 0.1661, 0.3304, 0.0024], ["Ga", 0.338, 0.6643, 0.0005], ["Ga", 0.337, 0.1635, 0.0005], ["Ga", 0.5024, 0.4938, 0.9988], ["Ga", 0.6667, 0.8287, 0.0009], ["Ga", 0.502, 0.9971, 0.0005], ["Ga", 0.6729, 0.3357, 0.0004], ["Ga", 0.8349, 0.6645, 0.0014], ["Ga", 0.8294, 0.1625, 0.001], ["N", 0.1694, 0.6633, 0.014], ["N", 0.3347, 0.9969, 0.0143], ["N", 0.1688, 0.1645, 0.0139], ["N", 0.3359, 0.4958, 0.0136], ["N", 0.5019, 0.8313, 0.0145], ["N", 0.5028, 0.3306, 0.014], ["N", 0.6662, 0.6618, 0.014], ["N", 0.833, 0.9971, 0.0135], ["N", 0.6658, 0.1656, 0.0145], ["N", 0.839, 0.5002, 0.0145], ["N", 0.0023, 0.8313, 0.0136], ["N", 0.9989, 0.3292, 0.014], ["Ga", 0.167, 0.6662, 0.0563], ["Ga", 0.3337, 0.9997, 0.0564], ["Ga", 0.1672, 0.1662, 0.0564], ["Ga", 0.3345, 0.5, 0.0563], ["Ga", 0.5002, 0.8333, 0.0565], ["Ga", 0.5005, 0.3333, 0.0562], ["Ga", 0.6662, 0.6657, 0.0563], ["Ga", 0.8333, 0.9996, 0.0562], ["Ga", 0.6662, 0.1666, 0.0565], ["Ga", 0.834, 0.4998, 0.0566], ["Ga", 0.0006, 0.8332, 0.0563], ["Ga", 0.9996, 0.3331, 0.0566], ["N", 0.0, 0.5, 0.0701], ["N", 0.1667, 0.8333, 0.0701], ["N", 0.0, 0.0, 0.0701], ["N", 0.1667, 0.3333, 0.0701], ["N", 0.3333, 0.6667, 0.0701], ["N", 0.3333, 0.1667, 0.0701], ["N", 0.5, 0.5, 0.0701], ["N", 0.6667, 0.8333, 0.0701], ["N", 0.5, 0.0, 0.0701], ["N", 0.6667, 0.3333, 0.0701], ["N", 0.8333, 0.6667, 0.0701], ["N", 0.8333, 0.1667, 0.0701], ["Ga", 0.0, 0.5, 0.1124], ["Ga", 0.1667, 0.8333, 0.1124], ["Ga", 0.0, 0.0, 0.1124], ["Ga", 0.1667, 0.3333, 0.1124], ["Ga", 0.3333, 0.6667, 0.1124], ["Ga", 0.3333, 0.1667, 0.1124], ["Ga", 0.5, 0.5, 0.1124], ["Ga", 0.6667, 0.8333, 0.1124], ["Ga", 0.5, 0.0, 0.1124], ["Ga", 0.6667, 0.3333, 0.1124], ["Ga", 0.8333, 0.6667, 0.1124], ["Ga", 0.8333, 0.1667, 0.1124], ["N", 0.1667, 0.6667, 0.1263], ["N", 0.3333, 1.0, 0.1263], ["N", 0.1667, 0.1667, 0.1263], ["N", 0.3333, 0.5, 0.1263], ["N", 0.5, 0.8333, 0.1263], ["N", 0.5, 0.3333, 0.1263], ["N", 0.6667, 0.6667, 0.1263], ["N", 0.8333, 1.0, 0.1263], ["N", 0.6667, 0.1667, 0.1263], ["N", 0.8333, 0.5, 0.1263], ["N", 0.0, 0.8333, 0.1263], ["N", 1.0, 0.3333, 0.1263], ["Ga", 0.1667, 0.6667, 0.1686], ["Ga", 0.3333, 1.0, 0.1686], ["Ga", 0.1667, 0.1667, 0.1686], ["Ga", 0.3333, 0.5, 0.1686], ["Ga", 0.5, 0.8333, 0.1686], ["Ga", 0.5, 0.3333, 0.1686], ["Ga", 0.6667, 0.6667, 0.1686], ["Ga", 0.8333, 1.0, 0.1686], ["Ga", 0.6667, 0.1667, 0.1686], ["Ga", 0.8333, 0.5, 0.1686], ["Ga", 0.0, 0.8333, 0.1686], ["Ga", 1.0, 0.3333, 0.1686], ["N", 0.0, 0.5, 0.1825], ["N", 0.1667, 0.8333, 0.1825], ["N", 0.0, 0.0, 0.1825], ["N", 0.1667, 0.3333, 0.1825], ["N", 0.3333, 0.6667, 0.1825], ["N", 0.3333, 0.1667, 0.1825], ["N", 0.5, 0.5, 0.1825], ["N", 0.6667, 0.8333, 0.1825], ["N", 0.5, 0.0, 0.1825], ["N", 0.6667, 0.3333, 0.1825], ["N", 0.8333, 0.6667, 0.1825], ["N", 0.8333, 0.1667, 0.1825], ["Ga", 0.0, 0.5, 0.2248], ["Ga", 0.1667, 0.8333, 0.2248], ["Ga", 0.0, 0.0, 0.2248], ["Ga", 0.1667, 0.3333, 0.2248], ["Ga", 0.3333, 0.6667, 0.2248], ["Ga", 0.3333, 0.1667, 0.2248], ["Ga", 0.5, 0.5, 0.2248], ["Ga", 0.6667, 0.8333, 0.2248], ["Ga", 0.5, 0.0, 0.2248], ["Ga", 0.6667, 0.3333, 0.2248], ["Ga", 0.8333, 0.6667, 0.2248], ["Ga", 0.8333, 0.1667, 0.2248], ["N", 0.1667, 0.6667, 0.2387], ["N", 0.3333, 1.0, 0.2387], ["N", 0.1667, 0.1667, 0.2387], ["N", 0.3333, 0.5, 0.2387], ["N", 0.5, 0.8333, 0.2387], ["N", 0.5, 0.3333, 0.2387], ["N", 0.6667, 0.6667, 0.2387], ["N", 0.8333, 1.0, 0.2387], ["N", 0.6667, 0.1667, 0.2387], ["N", 0.8333, 0.5, 0.2387], ["N", 0.0, 0.8333, 0.2387], ["N", 1.0, 0.3333, 0.2387], ["H", 0.3333, 1.0, 0.2608], ["H", 0.1667, 0.1667, 0.2608], ["H", 0.3333, 0.5, 0.2608], ["H", 0.5, 0.8333, 0.2608], ["H", 0.6667, 0.6667, 0.2608], ["H", 0.6667, 0.1667, 0.2608], ["H", 0.8333, 0.5, 0.2608], ["H", 0.0, 0.8333, 0.2608], ["H", 1.0, 0.3333, 0.2608], ["O", 0.1345, 0.7443, 0.8602], ["Ti", 0.6577, 0.8283, 0.6806], ["Ga", 0.1711, 0.1682, 0.6619], ["O", 0.345, 0.7117, 0.65], ["Ga", 0.9978, 0.8247, 0.6662], ["Ga", 0.986, 0.3211, 0.9436], ["O", 0.6396, 0.2043, 0.6967], ["N", 0.6877, 0.118, 0.7453], ["O", 0.3872, 0.953, 0.7534], ["Ga", 0.6437, 0.8016, 0.8831], ["Ti", 0.1038, 0.87, 0.8409], ["O", 0.5091, 0.3616, 0.6943], ["O", 0.6502, 0.8054, 0.9606], ["O", 0.1827, 0.4789, 0.6939], ["N", 0.5084, 0.9945, 0.9586], ["N", 0.5079, 0.8298, 0.9024], ["O", 0.3087, 0.9472, 0.9049], ["Ti", 0.6306, 0.5221, 0.6694], ["N", 0.3439, 0.6609, 0.9588], ["Ga", 0.8506, 0.5125, 0.9438], ["Ga", 0.6742, 0.6636, 0.9425], ["O", 0.2043, 0.6598, 0.9058], ["Ga", 0.3871, 0.1069, 0.88], ["Ga", 0.0204, 0.5247, 0.777], ["N", 0.3366, 0.1573, 0.9584], ["O", 0.4302, 0.5072, 0.7947], ["N", 0.1312, 0.3013, 0.6469], ["Ti", 0.2691, 0.3226, 0.8795], ["Ti", 0.4564, 0.6354, 0.8287], ["O", 0.462, 0.0042, 0.8597], ["Ti", 0.7194, 0.9959, 0.7668], ["N", 0.9919, 0.369, 0.7519], ["O", 0.9093, 0.0436, 0.763], ["O", 0.3584, 0.7245, 0.8489], ["Ga", 0.343, 0.9952, 0.943], ["O", 0.5121, 0.1291, 0.8049], ["Ga", 0.351, 0.3302, 0.7797], ["O", 0.9251, 0.2479, 0.908], ["O", 0.821, 0.1811, 0.9607], ["O", 0.8213, 0.6512, 0.961], ["Ga", 0.8585, 0.4981, 0.6627], ["O", 0.0284, 0.9925, 0.6485], ["Ti", 0.5107, 0.0186, 0.7194], ["Ti", 0.1988, 0.8324, 0.7313], ["Ga", 0.3486, 0.5046, 0.9427], ["O", 0.6907, 0.0096, 0.8049], ["O", 0.7607, 0.4907, 0.8567], ["Ga", 0.0484, 0.5812, 0.8818], ["O", 0.8019, 0.9892, 0.8673], ["O", 0.5173, 0.5289, 0.6442], ["N", 0.3294, 0.8159, 0.7034], ["O", 0.8759, 0.7525, 0.7543], ["O", 0.9065, 0.4776, 0.6998], ["O", 0.1551, 0.3258, 0.9595], ["N", 0.5022, 0.4845, 0.9558], ["Ti", 0.5901, 0.4176, 0.7338], ["Ga", 0.288, 0.7482, 0.811], ["O", 0.0138, 0.0097, 0.9607], ["O", 0.0717, 0.2654, 0.8069], ["Ga", 0.1682, 0.4369, 0.7325], ["O", 0.1752, 0.1698, 0.7006], ["O", 0.9191, 0.7914, 0.8597], ["O", 0.8096, 0.8559, 0.7002], ["Ga", 0.3481, 0.6562, 0.6918], ["N", 0.6906, 0.6838, 0.9035], ["Ga", 0.1798, 0.661, 0.9448], ["O", 0.5788, 0.5644, 0.7487], ["N", 0.6603, 0.3685, 0.6503], ["O", 0.0038, 0.4866, 0.645], ["Ga", 0.5088, 0.831, 0.943], ["Ti", 0.358, 0.8199, 0.8822], ["O", 0.1605, 0.5586, 0.8045], ["Ti", 0.8311, 0.4013, 0.838], ["O", 0.6374, 0.8164, 0.7517], ["Ga", 0.1153, 0.1326, 0.8262], ["O", 0.9065, 0.5781, 0.9063], ["Ga", 0.7992, 0.635, 0.8815], ["N", 0.8391, 0.6565, 0.6513], ["Ga", 0.7386, 0.1187, 0.6777], ["Ga", 0.9195, 0.6285, 0.7248], ["O", 0.5167, 0.6553, 0.6926], ["Ga", 0.7323, 0.7338, 0.7313], ["Ti", 0.164, 0.1558, 0.9454], ["O", 0.2143, 0.0347, 0.8566], ["O", 0.7031, 0.8655, 0.6436], ["Ti", 0.8157, 0.3003, 0.7285], ["N", 0.9957, 0.4242, 0.8579], ["O", 0.2757, 0.1773, 0.8039], ["O", 0.9068, 0.2368, 0.6988], ["O", 0.1637, 0.8398, 0.647], ["N", 0.6844, 0.3481, 0.9587], ["N", 0.9875, 0.9436, 0.8133], ["N", 0.0793, 0.6702, 0.75], ["Ga", 0.8261, 0.8694, 0.8383], ["O", 0.7463, 0.2065, 0.8473], ["O", 0.4771, 0.0355, 0.6484], ["Ti", 0.5023, 0.212, 0.6703], ["O", 0.8734, 0.4601, 0.8019], ["O", 0.7494, 0.4126, 0.745], ["O", 0.3277, 0.601, 0.7409], ["O", 0.1944, 0.8263, 0.9604], ["O", 0.2039, 0.3018, 0.7521], ["O", 0.5368, 0.1963, 0.9152], ["Ti", 0.2785, 0.1459, 0.7273], ["Ga", 0.0244, 0.2314, 0.7691], ["N", 0.0825, 0.2164, 0.8598], ["N", 0.6328, 0.7329, 0.8436], ["Ti", 0.592, 0.0672, 0.8285], ["O", 0.7389, 0.5873, 0.7073], ["N", 0.4359, 0.2675, 0.7525], ["O", 0.2921, 0.4475, 0.907], ["N", 0.1737, 0.9941, 0.7533], ["N", 0.2307, 0.8805, 0.8071], ["O", 0.3757, 0.0793, 0.7033], ["O", 0.1707, 0.1626, 0.9089], ["O", 0.0494, 0.7979, 0.7027], ["Ti", 0.911, 0.1928, 0.8707], ["Ga", 0.3265, 0.8645, 0.6641], ["O", 0.8384, 0.2051, 0.6459], ["Ti", 0.3309, 0.0375, 0.7847], ["Ga", 0.9943, 0.9216, 0.7717], ["Ga", 0.6526, 0.1711, 0.9435], ["O", 0.3091, 0.4609, 0.8471], ["O", 0.4095, 0.2846, 0.8791], ["Ti", 0.4687, 0.6522, 0.7661], ["Ti", 0.0285, 0.3552, 0.668], ["Ga", 0.5083, 0.3163, 0.9415], ["N", 0.4494, 0.7483, 0.7966], ["Ga", 0.132, 0.4185, 0.8329], ["N", 0.0094, 0.4978, 0.9576], ["N", 0.6054, 0.9532, 0.6946], ["O", 0.3416, 0.1884, 0.6474]]}, "structure_after_r2scan": {"lattice_angstrom": [[9.567, 5.524, 0.0], [-9.567, 5.524, 0.0], [0.0, 0.0, 46.205]], "sites_fractional": [["Ga", 0.0027, 0.501, 0.6047], ["Ga", 0.1639, 0.8351, 0.6067], ["Ga", 0.9991, 0.9998, 0.6079], ["Ga", 0.1633, 0.3332, 0.6071], ["Ga", 0.3355, 0.6728, 0.6103], ["Ga", 0.3339, 0.1698, 0.6067], ["Ga", 0.4997, 0.5045, 0.6052], ["Ga", 0.6691, 0.8377, 0.6055], ["Ga", 0.4988, 0.0072, 0.608], ["Ga", 0.6657, 0.3394, 0.6084], ["Ga", 0.8315, 0.6666, 0.6091], ["Ga", 0.8333, 0.1709, 0.6068], ["N", 0.1694, 0.6704, 0.5937], ["N", 0.3312, 0.0021, 0.5932], ["N", 0.1663, 0.1667, 0.5934], ["N", 0.3308, 0.5046, 0.5944], ["N", 0.4999, 0.8395, 0.5943], ["N", 0.4995, 0.3362, 0.5929], ["N", 0.6693, 0.6701, 0.5926], ["N", 0.838, 0.007, 0.5931], ["N", 0.6648, 0.1714, 0.594], ["N", 0.8338, 0.5017, 0.5935], ["N", 0.9965, 0.8327, 0.5936], ["N", 0.9995, 0.3344, 0.5919], ["Ga", 0.1679, 0.6675, 0.5514], ["Ga", 0.3332, 0.0003, 0.5511], ["Ga", 0.1664, 0.1664, 0.5513], ["Ga", 0.3325, 0.5011, 0.5517], ["Ga", 0.4993, 0.834, 0.5517], ["Ga", 0.5002, 0.3334, 0.551], ["Ga", 0.668, 0.6673, 0.5509], ["Ga", 0.8349, 0.0015, 0.5511], ["Ga", 0.6662, 0.1674, 0.5516], ["Ga", 0.8329, 0.5003, 0.5513], ["Ga", 0.999, 0.8329, 0.5514], ["Ga", 0.9999, 0.3331, 0.5505], ["N", 0.0, 0.5, 0.5372], ["N", 0.1667, 0.8333, 0.5372], ["N", 0.0, 0.0, 0.5372], ["N", 0.1667, 0.3333, 0.5372], ["N", 0.3333, 0.6667, 0.5372], ["N", 0.3333, 0.1667, 0.5372], ["N", 0.5, 0.5, 0.5372], ["N", 0.6667, 0.8333, 0.5372], ["N", 0.5, 0.0, 0.5372], ["N", 0.6667, 0.3333, 0.5372], ["N", 0.8333, 0.6667, 0.5372], ["N", 0.8333, 0.1667, 0.5372], ["Ga", 0.0, 0.5, 0.4948], ["Ga", 0.1667, 0.8333, 0.4948], ["Ga", 0.0, 0.0, 0.4948], ["Ga", 0.1667, 0.3333, 0.4948], ["Ga", 0.3333, 0.6667, 0.4948], ["Ga", 0.3333, 0.1667, 0.4948], ["Ga", 0.5, 0.5, 0.4948], ["Ga", 0.6667, 0.8333, 0.4948], ["Ga", 0.5, 0.0, 0.4948], ["Ga", 0.6667, 0.3333, 0.4948], ["Ga", 0.8333, 0.6667, 0.4948], ["Ga", 0.8333, 0.1667, 0.4948], ["N", 0.1667, 0.6667, 0.481], ["N", 0.3333, 1.0, 0.481], ["N", 0.1667, 0.1667, 0.481], ["N", 0.3333, 0.5, 0.481], ["N", 0.5, 0.8333, 0.481], ["N", 0.5, 0.3333, 0.481], ["N", 0.6667, 0.6667, 0.481], ["N", 0.8333, 1.0, 0.481], ["N", 0.6667, 0.1667, 0.481], ["N", 0.8333, 0.5, 0.481], ["N", 0.0, 0.8333, 0.481], ["N", 1.0, 0.3333, 0.481], ["Ga", 0.1667, 0.6667, 0.4386], ["Ga", 0.3333, 1.0, 0.4386], ["Ga", 0.1667, 0.1667, 0.4386], ["Ga", 0.3333, 0.5, 0.4386], ["Ga", 0.5, 0.8333, 0.4386], ["Ga", 0.5, 0.3333, 0.4386], ["Ga", 0.6667, 0.6667, 0.4386], ["Ga", 0.8333, 1.0, 0.4386], ["Ga", 0.6667, 0.1667, 0.4386], ["Ga", 0.8333, 0.5, 0.4386], ["Ga", 0.0, 0.8333, 0.4386], ["Ga", 1.0, 0.3333, 0.4386], ["N", 0.0, 0.5, 0.4248], ["N", 0.1667, 0.8333, 0.4248], ["N", 0.0, 0.0, 0.4248], ["N", 0.1667, 0.3333, 0.4248], ["N", 0.3333, 0.6667, 0.4248], ["N", 0.3333, 0.1667, 0.4248], ["N", 0.5, 0.5, 0.4248], ["N", 0.6667, 0.8333, 0.4248], ["N", 0.5, 0.0, 0.4248], ["N", 0.6667, 0.3333, 0.4248], ["N", 0.8333, 0.6667, 0.4248], ["N", 0.8333, 0.1667, 0.4248], ["Ga", 0.0, 0.5, 0.3824], ["Ga", 0.1667, 0.8333, 0.3824], ["Ga", 0.0, 0.0, 0.3824], ["Ga", 0.1667, 0.3333, 0.3824], ["Ga", 0.3333, 0.6667, 0.3824], ["Ga", 0.3333, 0.1667, 0.3824], ["Ga", 0.5, 0.5, 0.3824], ["Ga", 0.6667, 0.8333, 0.3824], ["Ga", 0.5, 0.0, 0.3824], ["Ga", 0.6667, 0.3333, 0.3824], ["Ga", 0.8333, 0.6667, 0.3824], ["Ga", 0.8333, 0.1667, 0.3824], ["N", 0.1667, 0.6667, 0.3685], ["N", 0.3333, 1.0, 0.3685], ["N", 0.1667, 0.1667, 0.3685], ["N", 0.3333, 0.5, 0.3685], ["N", 0.5, 0.8333, 0.3685], ["N", 0.5, 0.3333, 0.3685], ["N", 0.6667, 0.6667, 0.3685], ["N", 0.8333, 1.0, 0.3685], ["N", 0.6667, 0.1667, 0.3685], ["N", 0.8333, 0.5, 0.3685], ["N", 0.0, 0.8333, 0.3685], ["N", 1.0, 0.3333, 0.3685], ["H", 0.3333, 1.0, 0.3465], ["H", 0.1667, 0.1667, 0.3465], ["H", 0.3333, 0.5, 0.3465], ["H", 0.5, 0.8333, 0.3465], ["H", 0.6667, 0.6667, 0.3465], ["H", 0.6667, 0.1667, 0.3465], ["H", 0.8333, 0.5, 0.3465], ["H", 0.0, 0.8333, 0.3465], ["H", 1.0, 0.3333, 0.3465], ["Ga", 0.0018, 0.4971, 0.9998], ["Ga", 0.1686, 0.8301, 0.0002], ["Ga", 0.9986, 0.9956, 1.0], ["Ga", 0.1644, 0.3297, 0.002], ["Ga", 0.3368, 0.664, 0.9998], ["Ga", 0.3358, 0.1631, 0.9999], ["Ga", 0.501, 0.4934, 0.998], ["Ga", 0.6656, 0.8286, 0.0003], ["Ga", 0.501, 0.997, 0.9998], ["Ga", 0.6716, 0.3351, 0.9998], ["Ga", 0.8336, 0.6641, 0.0009], ["Ga", 0.8282, 0.1623, 0.0006], ["N", 0.1685, 0.6629, 0.0139], ["N", 0.334, 0.9968, 0.0141], ["N", 0.1678, 0.1642, 0.0138], ["N", 0.3349, 0.4955, 0.0133], ["N", 0.501, 0.8311, 0.0143], ["N", 0.5019, 0.3307, 0.0137], ["N", 0.665, 0.6616, 0.0137], ["N", 0.832, 0.9968, 0.0134], ["N", 0.6647, 0.1652, 0.0144], ["N", 0.8377, 0.4998, 0.0143], ["N", 0.0015, 0.8307, 0.0135], ["N", 0.9979, 0.3291, 0.014], ["Ga", 0.1669, 0.6662, 0.056], ["Ga", 0.3337, 0.9998, 0.0561], ["Ga", 0.1672, 0.1663, 0.0562], ["Ga", 0.3344, 0.4999, 0.0559], ["Ga", 0.5001, 0.8334, 0.0562], ["Ga", 0.5004, 0.3334, 0.0559], ["Ga", 0.666, 0.6656, 0.056], ["Ga", 0.833, 0.9996, 0.056], ["Ga", 0.666, 0.1666, 0.0562], ["Ga", 0.8339, 0.4998, 0.0563], ["Ga", 0.0004, 0.833, 0.056], ["Ga", 0.9995, 0.3331, 0.0564], ["N", 0.0, 0.5, 0.0701], ["N", 0.1667, 0.8333, 0.0701], ["N", 0.0, 0.0, 0.0701], ["N", 0.1667, 0.3333, 0.0701], ["N", 0.3333, 0.6667, 0.0701], ["N", 0.3333, 0.1667, 0.0701], ["N", 0.5, 0.5, 0.0701], ["N", 0.6667, 0.8333, 0.0701], ["N", 0.5, 0.0, 0.0701], ["N", 0.6667, 0.3333, 0.0701], ["N", 0.8333, 0.6667, 0.0701], ["N", 0.8333, 0.1667, 0.0701], ["Ga", 0.0, 0.5, 0.1124], ["Ga", 0.1667, 0.8333, 0.1124], ["Ga", 0.0, 0.0, 0.1124], ["Ga", 0.1667, 0.3333, 0.1124], ["Ga", 0.3333, 0.6667, 0.1124], ["Ga", 0.3333, 0.1667, 0.1124], ["Ga", 0.5, 0.5, 0.1124], ["Ga", 0.6667, 0.8333, 0.1124], ["Ga", 0.5, 0.0, 0.1124], ["Ga", 0.6667, 0.3333, 0.1124], ["Ga", 0.8333, 0.6667, 0.1124], ["Ga", 0.8333, 0.1667, 0.1124], ["N", 0.1667, 0.6667, 0.1263], ["N", 0.3333, 1.0, 0.1263], ["N", 0.1667, 0.1667, 0.1263], ["N", 0.3333, 0.5, 0.1263], ["N", 0.5, 0.8333, 0.1263], ["N", 0.5, 0.3333, 0.1263], ["N", 0.6667, 0.6667, 0.1263], ["N", 0.8333, 1.0, 0.1263], ["N", 0.6667, 0.1667, 0.1263], ["N", 0.8333, 0.5, 0.1263], ["N", 0.0, 0.8333, 0.1263], ["N", 1.0, 0.3333, 0.1263], ["Ga", 0.1667, 0.6667, 0.1686], ["Ga", 0.3333, 1.0, 0.1686], ["Ga", 0.1667, 0.1667, 0.1686], ["Ga", 0.3333, 0.5, 0.1686], ["Ga", 0.5, 0.8333, 0.1686], ["Ga", 0.5, 0.3333, 0.1686], ["Ga", 0.6667, 0.6667, 0.1686], ["Ga", 0.8333, 1.0, 0.1686], ["Ga", 0.6667, 0.1667, 0.1686], ["Ga", 0.8333, 0.5, 0.1686], ["Ga", 0.0, 0.8333, 0.1686], ["Ga", 1.0, 0.3333, 0.1686], ["N", 0.0, 0.5, 0.1825], ["N", 0.1667, 0.8333, 0.1825], ["N", 0.0, 0.0, 0.1825], ["N", 0.1667, 0.3333, 0.1825], ["N", 0.3333, 0.6667, 0.1825], ["N", 0.3333, 0.1667, 0.1825], ["N", 0.5, 0.5, 0.1825], ["N", 0.6667, 0.8333, 0.1825], ["N", 0.5, 0.0, 0.1825], ["N", 0.6667, 0.3333, 0.1825], ["N", 0.8333, 0.6667, 0.1825], ["N", 0.8333, 0.1667, 0.1825], ["Ga", 0.0, 0.5, 0.2248], ["Ga", 0.1667, 0.8333, 0.2248], ["Ga", 0.0, 0.0, 0.2248], ["Ga", 0.1667, 0.3333, 0.2248], ["Ga", 0.3333, 0.6667, 0.2248], ["Ga", 0.3333, 0.1667, 0.2248], ["Ga", 0.5, 0.5, 0.2248], ["Ga", 0.6667, 0.8333, 0.2248], ["Ga", 0.5, 0.0, 0.2248], ["Ga", 0.6667, 0.3333, 0.2248], ["Ga", 0.8333, 0.6667, 0.2248], ["Ga", 0.8333, 0.1667, 0.2248], ["N", 0.1667, 0.6667, 0.2387], ["N", 0.3333, 1.0, 0.2387], ["N", 0.1667, 0.1667, 0.2387], ["N", 0.3333, 0.5, 0.2387], ["N", 0.5, 0.8333, 0.2387], ["N", 0.5, 0.3333, 0.2387], ["N", 0.6667, 0.6667, 0.2387], ["N", 0.8333, 1.0, 0.2387], ["N", 0.6667, 0.1667, 0.2387], ["N", 0.8333, 0.5, 0.2387], ["N", 0.0, 0.8333, 0.2387], ["N", 1.0, 0.3333, 0.2387], ["H", 0.3333, 1.0, 0.2608], ["H", 0.1667, 0.1667, 0.2608], ["H", 0.3333, 0.5, 0.2608], ["H", 0.5, 0.8333, 0.2608], ["H", 0.6667, 0.6667, 0.2608], ["H", 0.6667, 0.1667, 0.2608], ["H", 0.8333, 0.5, 0.2608], ["H", 0.0, 0.8333, 0.2608], ["H", 1.0, 0.3333, 0.2608], ["O", 0.1259, 0.7385, 0.8598], ["Ti", 0.6506, 0.8248, 0.6804], ["Ga", 0.1692, 0.1674, 0.6622], ["O", 0.3439, 0.711, 0.6499], ["Ga", 0.9963, 0.8229, 0.6663], ["Ga", 0.9834, 0.3198, 0.943], ["O", 0.6371, 0.2019, 0.6966], ["N", 0.6819, 0.1141, 0.7448], ["O", 0.379, 0.9498, 0.7531], ["Ga", 0.6394, 0.7997, 0.8823], ["Ti", 0.0949, 0.8633, 0.8402], ["O", 0.5076, 0.3603, 0.6941], ["O", 0.6469, 0.8043, 0.9602], ["O", 0.1776, 0.4762, 0.6943], ["N", 0.5066, 0.9948, 0.9581], ["N", 0.5036, 0.8276, 0.9019], ["O", 0.3028, 0.9455, 0.9046], ["Ti", 0.6297, 0.5191, 0.6697], ["N", 0.3411, 0.6603, 0.9583], ["Ga", 0.8473, 0.5103, 0.9433], ["Ga", 0.6721, 0.6635, 0.9419], ["O", 0.1988, 0.6585, 0.9055], ["Ga", 0.3773, 0.1015, 0.8789], ["Ga", 0.0116, 0.5191, 0.7771], ["N", 0.3341, 0.1573, 0.958], ["O", 0.4242, 0.5047, 0.795], ["N", 0.129, 0.2996, 0.647], ["Ti", 0.2585, 0.3166, 0.8792], ["Ti", 0.4478, 0.6298, 0.8287], ["O", 0.4534, 0.9993, 0.8593], ["Ti", 0.7156, 0.9931, 0.7666], ["N", 0.9853, 0.3648, 0.7522], ["O", 0.9048, 0.0415, 0.7624], ["O", 0.3503, 0.7212, 0.8489], ["Ga", 0.341, 0.9957, 0.9424], ["O", 0.5073, 0.1184, 0.804], ["Ga", 0.3448, 0.3274, 0.7797], ["O", 0.9164, 0.244, 0.908], ["O", 0.8191, 0.1813, 0.9607], ["O", 0.8177, 0.6488, 0.9608], ["Ga", 0.8579, 0.4969, 0.6631], ["O", 0.028, 0.9913, 0.6484], ["Ti", 0.5058, 0.0151, 0.719], ["Ti", 0.1934, 0.828, 0.7316], ["Ga", 0.3473, 0.5054, 0.9419], ["O", 0.6911, 0.0054, 0.805], ["O", 0.7495, 0.4812, 0.8571], ["Ga", 0.0417, 0.5767, 0.8815], ["O", 0.7953, 0.9835, 0.867], ["O", 0.5188, 0.5292, 0.6444], ["N", 0.3256, 0.8145, 0.7034], ["O", 0.8696, 0.7503, 0.7537], ["O", 0.901, 0.4761, 0.7003], ["O", 0.15, 0.3212, 0.9597], ["N", 0.4995, 0.4841, 0.9552], ["Ti", 0.5851, 0.4164, 0.734], ["Ga", 0.2801, 0.7433, 0.8109], ["O", 0.0099, 0.005, 0.9606], ["O", 0.0652, 0.2611, 0.8076], ["Ga", 0.1623, 0.4341, 0.733], ["O", 0.1729, 0.1702, 0.7009], ["O", 0.9091, 0.7823, 0.8584], ["O", 0.8022, 0.8548, 0.7004], ["Ga", 0.3431, 0.654, 0.6934], ["N", 0.6864, 0.682, 0.9031], ["Ga", 0.1768, 0.6602, 0.9443], ["O", 0.5728, 0.5629, 0.7488], ["N", 0.6604, 0.3669, 0.6503], ["O", 0.0024, 0.4841, 0.6452], ["Ga", 0.5059, 0.8309, 0.9423], ["Ti", 0.3523, 0.8175, 0.8818], ["O", 0.1534, 0.554, 0.8041], ["Ti", 0.8208, 0.3923, 0.8385], ["O", 0.6297, 0.8147, 0.7514], ["Ga", 0.1099, 0.1271, 0.8263], ["O", 0.9006, 0.5747, 0.9061], ["Ga", 0.7922, 0.6297, 0.881], ["N", 0.8396, 0.6546, 0.651], ["Ga", 0.7374, 0.1171, 0.678], ["Ga", 0.9146, 0.6282, 0.7251], ["O", 0.511, 0.6532, 0.693], ["Ga", 0.7248, 0.7316, 0.7311], ["Ti", 0.1589, 0.153, 0.9452], ["O", 0.2049, 0.0292, 0.8558], ["O", 0.701, 0.8623, 0.6435], ["Ti", 0.8092, 0.2974, 0.7287], ["N", 0.988, 0.4192, 0.8579], ["O", 0.2702, 0.1727, 0.8035], ["O", 0.9036, 0.2364, 0.6988], ["O", 0.1621, 0.838, 0.647], ["N", 0.6815, 0.3461, 0.9583], ["N", 0.9816, 0.9399, 0.8128], ["N", 0.073, 0.6656, 0.75], ["Ga", 0.8187, 0.8637, 0.8372], ["O", 0.7399, 0.1974, 0.8469], ["O", 0.4739, 0.0355, 0.6481], ["Ti", 0.5003, 0.2105, 0.6706], ["O", 0.8652, 0.4501, 0.8024], ["O", 0.7438, 0.4109, 0.7449], ["O", 0.3222, 0.5997, 0.7408], ["O", 0.1936, 0.826, 0.9602], ["O", 0.198, 0.3001, 0.7527], ["O", 0.5343, 0.1962, 0.9144], ["Ti", 0.275, 0.1424, 0.7271], ["Ga", 0.019, 0.229, 0.7697], ["N", 0.074, 0.2077, 0.8604], ["N", 0.6255, 0.7288, 0.8429], ["Ti", 0.5858, 0.0572, 0.8279], ["O", 0.7345, 0.5874, 0.7071], ["N", 0.4305, 0.2665, 0.7522], ["O", 0.2761, 0.438, 0.9075], ["N", 0.169, 0.9916, 0.7529], ["N", 0.2209, 0.8739, 0.8067], ["O", 0.3744, 0.0797, 0.7032], ["O", 0.1632, 0.1528, 0.9089], ["O", 0.0465, 0.7956, 0.7028], ["Ti", 0.9031, 0.1853, 0.8708], ["Ga", 0.3253, 0.8628, 0.6642], ["O", 0.8358, 0.2039, 0.6459], ["Ti", 0.3233, 0.0313, 0.7847], ["Ga", 0.9891, 0.9196, 0.7711], ["Ga", 0.6511, 0.1706, 0.9425], ["O", 0.2981, 0.4556, 0.8476], ["O", 0.399, 0.2788, 0.8781], ["Ti", 0.4624, 0.6497, 0.7664], ["Ti", 0.0258, 0.3529, 0.6682], ["Ga", 0.5058, 0.3154, 0.9409], ["N", 0.4434, 0.7461, 0.797], ["Ga", 0.1234, 0.4164, 0.8325], ["N", 0.0069, 0.4968, 0.9573], ["N", 0.5985, 0.9515, 0.6932], ["O", 0.3397, 0.1885, 0.6475]]}, "definitions": "The barrier for holes is the channel's valence edge less the insulator's, and that for electrons is the insulator's conduction edge less the channel's. By our own rule, the glass's valence edge passes over one filled level for every 20 anions, which in oxides usually puts it 0.2 to 0.7 eV under the highest, and with nitrogen can put it further. Its conduction edge passes over up to as many empty levels that are spread over fewer than ten atoms.", "run_times": ["r²SCAN and HSE06 on the channel's crystal (4 atoms): 11 s on 16 vCPUs (Intel Xeon).", "melt, quench and vibrations of the glass with PET-MAD, 6 runs (119 atoms): 2,695 to 4,196 s each on 4 vCPUs (AMD EPYC).", "r²SCAN relaxation of the glass in the DFT code, 6 runs (119 atoms): 353 to 992 s each on 16 vCPUs (Intel Xeon).", "levels of the glass in the DFT code, once with HSE06 and twice with dielectric-dependent PBE0, 6 runs (119 atoms): 657 to 933 s each on 16 vCPUs (Intel Xeon).", "melt and quench of the insulator on the channel with PET-MAD, 10 runs (300 atoms): 1,339 to 2,531 s each on 16 vCPUs (AMD EPYC).", "r²SCAN relaxation of the stack in the DFT code, 10 runs (390 atoms): 458 to 1,403 s each on 16 vCPUs (Intel Xeon)."]}